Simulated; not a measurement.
{"formula": "YbPd5Al2", "space_group": "I4/mmm", "property": "electric field gradients and quadrupole couplings", "method": {"name": "r²SCAN", "program": "our DFT code", "known_error": "In our tests on 74 crystals, none a known magnet or with a U, 83 quadrupole couplings lay typically 10% from the measured ones, but small ones can be far off, and in four salts with nearly degenerate d orbitals Fe's Mössbauer splittings were mostly 1.6 to 3 times too large."}, "notes": ["The gradients are for atoms at rest. Vzz is the tensor's principal value of largest size. A coupling is the size of eQVzz/h, for the isotope's tabulated quadrupole moment Q (Stone, IAEA, INDC(NDS)-0833, 2021). A site's number counts its element's sites in the structure's order.", "Spin–orbit coupling is left out, which can move the gradients at and beside Yb. In our tests it moved some heavy elements' by next to nothing, and Bi's in Bi₂Se₃ by over half.", "The gradients are those of the magnetic state, whose order, uneven filling of the orbitals or slight distortion can give a site a gradient or an asymmetry that the structure's symmetry forbids. Where it makes a site's atoms differ, the largest is given. An NQR line leaves out the hyperfine field of that order, which would split it.", "The remaining notes are on the crystal's structure and ground state.", "r²SCAN binds trivalent Yb too weakly, by about 0.6 eV for each Yb atom beyond its usual error, and divalent YbCl₂ by 0.4, in our tests against measurement. It also puts Yb's filled 4f levels too high, which narrows the gap of a compound of divalent Yb or closes it.", "r²SCAN can give a metal moments that are too large, or that the real one lacks, and can choose the wrong order."], "caution": "Some of these results are doubtful; see the notes after them.", "values": {"sites": {"Yb": {"Vzz_1e21_V_per_m2": null}, "Pd1": {"Vzz_1e21_V_per_m2": -12.0, "asymmetry": 0.0, "isotope": "105Pd", "quadrupole_coupling_size_MHz": 192, "highest_NQR_line_MHz": 57.6}, "Pd2": {"Vzz_1e21_V_per_m2": -4.61, "asymmetry": 0.47, "isotope": "105Pd", "quadrupole_coupling_size_MHz": 73.6, "highest_NQR_line_MHz": 21.2}, "Al": {"Vzz_1e21_V_per_m2": -0.8, "asymmetry": 0.0, "Vzz_axis": "along c", "isotope": "27Al", "quadrupole_coupling_size_MHz": 2.85, "highest_NQR_line_MHz": 0.856}}}, "structure": {"cell": {"a": 4.108, "c": 14.805}, "sites": [["Yb", "2a", 0, 0, 0], ["Pd", "2b", 0, 0, 0.5], ["Pd", "8g", 0, 0.5, 0.145], ["Al", "4e", 0, 0, 0.2528]], "relaxed_in": "r²SCAN", "starting_structure": "a guess, made by putting other elements into another crystal's structure, and relaxing or resizing it with learned potentials"}, "ground_state": {"method": "r²SCAN", "program": "our DFT code", "energy_above_hull_meV_per_atom": 0, "magnetic_order": "antiferromagnetic", "kind_of_order_is_decided_in_this_method": false}, "notes_on_the_results": {"notes": ["In 10²¹ V/m², Vzz comes out as −3.16 (asymmetry 0.00) at Yb. That isn't given as a value, since the f shell may be partly filled, and this calculation can't be relied on for which of its orbitals are filled.", "By Löwdin's projections, Al's p orbital along the axis of Vzz holds 0.83 electrons, and the two across it 0.70 each on average. These counts move charge from anions to cations, so they compare only between sites with like neighbours, and to about 0.03 electron. In our tests an imbalance of under 0.2 electron followed the gradient poorly.", "The gradient at Pd1 and Pd2 is what is left of large parts that cancel. In our repeats of gradients over 0.3 × 10²¹ V/m² that passed our other checks, our DFT code's and VASP's sizes differed by over a quarter at 3 of 36 sites of Pd and 12 of 55 of Pt.", "At Pd1 and Pd2, a coarser mesh of k-points may change the gradient by up to a quarter, or by 0.04 × 10²¹ V/m² where it is small.", "The remaining notes are on the crystal's structure and ground state.", "The magnetic order is undecided, since the lowest states are too close to rank with confidence."]}, "run_times": {"this_property": ["Our DFT code, r²SCAN single point with electric field gradients, 2 runs (16 atoms, spin-polarised): 22 s (392 k-points) and 38 s (726 k-points) on 16 vCPUs (AMD EPYC).", "Our DFT code, r²SCAN single point (16 atoms, 392 k-points, spin-polarised): 26 s on 16 vCPUs (AMD EPYC).", "Together these used 23 vCPU-minutes."]}}